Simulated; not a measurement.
{"formula": "Sr2CaSbO6", "space_group": "C2/m", "property": "band gap", "method": {"name": "HSE06, without phonons or spin–orbit coupling", "program": "dft", "known_error": "We have no test on such magnets, and in our tests on 44 magnetic insulators of 3d metals HSE06 missed the measured gap by 0.7 eV on average."}, "notes": ["The least direct gap is taken within one spin.", "HSE06 with spin–orbit coupling isn't set up here for magnets.", "Spin–orbit coupling, which is left out, may change this gap.", "Coordinates of k are in the reciprocal axes of the conventional cell.", "The remaining notes are on the crystal's structure and ground state.", "r²SCAN can give a metal moments that are too large, or that the real one lacks, and can choose the wrong order."], "caution": "The crystal's structure or ground state is in some doubt; see the notes after the results.", "structure": {"cell": {"a": 10.11, "b": 5.859, "c": 5.907, "beta": 124.85}, "sites": [["Sr", "4i", 0.2464, 0, 0.7328], ["Ca", "2a", 0, 0, 0], ["Sb", "2d", 0, 0.5, 0.5], ["O", "4i", 0.271, 0, 0.1806], ["O", "8j", 0.0508, 0.2639, 0.3218]], "relaxed_in": "r²SCAN", "starting_structure": "a calculated one from the Open Quantum Materials Database"}, "values": {"band_gap_eV": 0.29, "gap_type": "indirect", "valence_top_at": "Γ", "conduction_bottom_at": "zone-boundary point k = (1, 0, 0)", "least_direct_gap_eV": 0.35, "least_direct_gap_at": "Γ", "band_gap_with_spin_orbit_eV": null, "sizes_of_the_largest_moments_within_atomic_spheres_μB": {"O": 0.26}}, "ground_state": {"method": "r²SCAN", "program": "dft", "energy_above_hull_meV_per_atom": 55, "band_gap_eV": 0.0, "band_gap_with_spin_orbit_eV": 0.0, "magnetic_order": "ferromagnetic"}, "notes_on_the_results": {"notes": ["Both edges belong to the minority spin.", "The remaining notes are on the crystal's structure and ground state.", "Another structure of this formula, one from the Materials Project in space group P2_1/c, lies 10 meV per atom below the crystal.", "The crystal's carriers and moments are those of holes in its anions' p bands. A functional without exact exchange spreads such holes too far, and so can a hybrid on the same symmetric structure. A real crystal would probably trap them, on single anions or in bonds between two, and not be a magnetic metal."]}, "run_times": {"this_property": ["HSE06 single point with band energies, 2 runs (10 atoms, 5×5×5 k-mesh, spin-polarised): 55 s (bands at 5 k-points) and 57 s (bands at 17 k-points) on 16 vCPUs (AMD EPYC)."]}}